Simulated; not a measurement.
{"formula": "Ba3MnUS6", "space_group": "R-3c", "property": "a calculation that gave no result", "of": {"calculation": "the electrons' response", "settings": {"functional": "hse06"}}, "method": {"name": "the electrons' response in HSE06, for the crystal as relaxed in r²SCAN+rVV10", "program": "dft"}, "notes": ["The remaining notes are on the crystal's structure and ground state.", "A partly filled 5f shell has several states in r²SCAN, and a calculation can end in one that is up to 0.1 eV per atom above the lowest, with another gap and another ranking of the magnetic orders.", "The ground state's moments on uranium are the spins alone, without the orbital moments that spin–orbit coupling brings. The real moments on uranium, and their order, may be quite different, or they may vanish.", "r²SCAN puts the filled 5f levels of uranium too high and the empty ones too low, so the real gap may be much wider than r²SCAN's.", "With spin–orbit coupling a gap in r²SCAN+rVV10 is usually too narrow, so it needn't be nearer the real one than the gap without.", "r²SCAN+rVV10 can choose the wrong magnetic order, or give one to a crystal that really has none."], "caution": "The crystal's structure or ground state is in some doubt; see the notes after the results.", "structure": {"cell": {"a": 12.041, "c": 13.624}, "sites": [["Ba", "18e", 0.3802, 0, 0.25], ["Mn", "6b", 0, 0, 0], ["U", "6a", 0, 0, 0.25], ["S", "36f", 0.0258, 0.1805, 0.3825]], "relaxed_in": "r²SCAN+rVV10", "starting_structure": "a calculated one from the Materials Project"}, "ground_state": {"method": "r²SCAN+rVV10", "program": "dft", "energy_above_hull_meV_per_atom": 0, "magnetic_order": "antiferromagnetic", "kind_of_order_is_decided_in_this_method": false}, "notes_on_the_results": {"notes": ["It was stopped before it finished.", "The remaining notes are on the crystal's structure and ground state.", "The magnetic order is undecided, since the states that were compared may fill their orbitals differently.", "The ground state's band edges weren't searched for again with spin–orbit coupling, so its gap with that may be too wide."]}, "run_times": {"this_calculation": ["HSE06 single point (44 atoms, 12 k-points, spin-polarised): 81 min on 16 vCPUs (AMD EPYC).", "HSE06 DFPT permittivity and Born charges with their ground state, unfinished (44 atoms, 12 k-points, spin-polarised): 12 h on 32 vCPUs (AMD EPYC).", "Together these used 404 vCPU-hours."]}}